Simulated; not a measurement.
{"formula": "Ba2OSe", "space_group": "Pmn2_1", "property": "point defect", "of": {"defect": "O vacancy"}, "method": {"name": "r²SCAN+rVV10 supercell at one k-point, searched from several starting structures in PBEsol, relaxed in VASP, given its energies by single points in our DFT code, corrected for its size, and set against HSE06's band edges", "program": "VASP 6.6.1 for the supercells' structures, with our DFT code for their energies, our DFT code for the band edges and the permittivity, and pydefect 0.10.1 for the correction", "known_error": "Seven anion vacancies' levels were 0.6 eV from measured ones on average; formation energies were 0.5 eV off for Schottky and Frenkel pairs, nearly all in halides, and a like calculation of neutral oxygen vacancies was 0.8 eV off. All those tests but the oxygen vacancies' had VASP's energies for the supercells, and not our DFT code's. The cells weren't relaxed again in our DFT code, which would usually change the energies only slightly. A capture's relaxation and emission peak are more sensitive to that."}, "notes": ["Charges from +2 to 0 were calculated, in a supercell of 48 atoms whose images lie 10.7 Å apart. There, at one mean-value k-point, away from Γ, VASP relaxed seven defect structures with PBEsol, and then, with r²SCAN+rVV10, the best at each charge that the defect held. A relaxation stops, often at its first step in the second functional, once it is predicted to gain under 4 meV more in the first or 8 meV in the second, and that gain is counted. One that runs out of steps may have up to 50 meV left. The size correction (after Kumagai and Oba) uses a static permittivity of 13 to 22 by axis.", "The remaining notes are on the crystal's structure and ground state.", "The gap in r²SCAN+rVV10 is typically 20 to 30% too narrow, by our tests."], "caution": "Some of these results are doubtful; see the notes after them.", "values": {"host_band_gap_eV": 2.9, "stable_charges": [2, 1, 0], "further_charges_may_be_stable": true, "transition_levels": [{"charges": "+2/+1", "above_valence_band_eV": 1.31, "below_conduction_band_eV": 1.59}, {"charges": "+1/0", "above_valence_band_eV": 2.48, "below_conduction_band_eV": 0.42}], "formation_energy_with_fermi_level_at_valence_band_top_eV": {"+2": -3.53, "+1": -2.22, "0": 0.26}, "formation_energy_with_fermi_level_in_mid_gap_eV": -0.77, "growth_for_these_energies": {"favours_the_defect": "most", "chemical_potentials_from_elements_at_0_K_eV": {"O": -5.66}, "in_equilibrium_with": ["the phases into which the crystal would decompose, in its place", "elemental Ba", "solid BaO from the Materials Project"]}, "opposite_growth": {"chemical_potentials_from_elements_at_0_K_eV": {"O": -1.94}, "in_equilibrium_with": ["the phases into which the crystal would decompose, in its place", "solid BaSe from the Materials Project", "solid BaSeO₃ from the Materials Project"], "adds_to_formation_energy_eV": 3.72}, "unpaired_electrons": {"+2": 0, "+1": 1, "0": 0}, "capture_of_a_carrier": {"charge_before": 2, "captures": "electron", "zero_phonon_line_eV": 1.59, "relaxation_energy_eV": 0.54, "mean_phonon_energy_meV": 21, "huang_rhys_factor": 26.4, "classical_barrier_to_nonradiative_capture_eV": 0.51, "emission_peak_if_radiative_eV": 1.05, "emission_width_at_300_K_eV": 0.4}}, "structure": {"cell": {"a": 4.107, "b": 8.483, "c": 6.553}, "sites": [["Ba", "2a", 0, 0.07, 0], ["Ba", "2a", 0, 0.6508, 0.0856], ["O", "2a", 0, 0.1251, 0.6207], ["Se", "2a", 0, 0.6479, 0.5933]], "relaxed_in": "r²SCAN+rVV10", "starting_structure": "a calculated one from the Open Quantum Materials Database"}, "ground_state": {"method": "r²SCAN+rVV10", "program": "our DFT code", "energy_above_hull_meV_per_atom": 104, "magnetic_order": "none"}, "notes_on_the_results": {"notes": ["Aligned by the mean electrostatic potential, HSE06's valence-band top lies 0.37 eV below r²SCAN+rVV10's, and its conduction-band bottom 0.29 eV above r²SCAN+rVV10's, whose gap is 2.24 eV with the supercell's settings. Unless it is said below, a deep level stays put while those edges move, so its depth changes by that edge's shift.", "The formation energies and levels are from single points in our DFT code with r²SCAN+rVV10, at the same k-point, on the structures that VASP relaxed: the perfect cell's and the defect's at charges of +2, +1 and 0. The elements' energies are our DFT code's too, as the chemical potentials are. The structures, the spins, the orbitals that decide which states count and the relaxation that follows a capture are VASP's. So are r²SCAN's own gap and band edges above.", "At a charge of +2, one Ba atom nearby moves 1.0 Å away from the site, and then has 3 O at 2.74 Å and 2 Se at 3.15 Å. At a charge of +1, with one unpaired electron and 77% of the atoms' spin on five Ba, its 5 nearest Ba (at first 2.53 to 2.81 Å away) move about 0.2 Å outwards. At a charge of 0, its 5 nearest Ba (at first 2.53 to 2.81 Å away) move about 0.15 Å outwards.", "These energies put the crystal 104 meV per atom above its competing phases of other formulas, so it is taken as level with them, which narrows the chemical potentials' range or fixes them.", "At a charge of +2 the defect can capture an electron from the conduction-band bottom, which frees 1.59 eV. The atoms then move, by 9.3 amu^½ Å in mass-weighted distance, and give 0.54 eV to phonons, so the emission peaks at 1.05 eV. Of that relaxation, 0.28 eV is the correction for the cell's size, mostly for the ions' polarisation beyond it. The motion and its forces are only those within the cell. By the forces that set off that motion, the phonons' mean energy is 21 meV, and so the Huang–Rhys factor is 26. That makes the band 0.25 eV wide at half its height in the cold, and 0.40 eV at 300 K. The two states' parabolas cross 0.51 eV up, which is the classical barrier to capture without light. Any error in HSE06's gap passes into these energies. Stiff modes rule the phonons' mean energy, so the Huang–Rhys factor is a lower bound. In our tests in GaN, this method's emission peaks were 0.15 to 0.9 eV too low.", "No run was made at a negative charge, since the search stops where PBEsol shows no level of the defect's own for more electrons, so such a state isn't ruled out.", "O₂ is taken as no richer than at 1000 K and 1 bar, and all else is at 0 K. With the Fermi level less than 2.22 eV above the valence-band top its energy is below zero, so it would form until it had pushed the Fermi level back. No growth is in equilibrium with so unstable a crystal. Its own atoms' chemical potentials are on average 0.10 eV higher than those that are used, and one element's may be many times that, which would shift the formation energies, but not the levels.", "Only the nearest neighbours are listed, so longer bonds may be left out. HSE06 often makes so wide a gap too narrow, by a few tenths of an eV or, in the widest, by over 2 eV, so levels may lie further from one edge or both than is given, and one just inside the true gap may be missed. The edges' error also passes into the formation energies of charged states, and of those with a shallow or localised carrier.", "The remaining notes are on the crystal's structure and ground state.", "Another structure of this formula, one built by analogy with a form of Ba₂OTe, in space group P4/nmm, lies 75 meV per atom below the crystal."]}, "run_times": {"this_property": ["Our DFT code, r²SCAN single point, 2 runs (8 atoms): 15 s (54 k-points) and 27 s (168 k-points) on 4 vCPUs (Intel Xeon).", "Our DFT code, r²SCAN single point with band energies, 3 runs (8 atoms): from 15 s (54 k-points, bands at 4 k-points) to 45 s (54 k-points, bands at 84 k-points) on 4 vCPUs (Intel Xeon), summing to 77 s.", "Our DFT code, HSE06 single point with band energies (8 atoms, 54 k-points, bands at 4 k-points): 80 s on 16 vCPUs (Intel Xeon).", "Our DFT code, r²SCAN DFPT Γ-point phonons, permittivity and Born charges with their ground state (8 atoms, 72 k-points, further k-points of its own for the field's response): 55 s on 16 vCPUs (Intel Xeon).", "pydefect, finite-size charge corrections, 8 runs: 2 s each on 4 vCPUs, summing to 16 s.", "Our DFT code, r²SCAN+rVV10 single point, 4 runs (1 k-point): from 52 s (47 atoms, charged cell) to 89 s (47 atoms, spin-polarised, charged cell) on 4 vCPUs (Intel Xeon), summing to 4.2 min.", "Our DFT code, r²SCAN+rVV10 single point with band energies (8 atoms, 108 k-points, bands at 4 k-points): 32 s on 4 vCPUs (Intel Xeon).", "Its runs, timed or not, include those on the perfect crystal, and any on an element, but not those behind its hull of competing phases."]}}